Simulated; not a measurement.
{"formula": "Tl2SiS3", "space_group": "P-1", "property": "point defect", "of": {"defect": "interstitial Tl"}, "method": {"name": "HSE06 supercell at one k-point, with the atoms held where r²SCAN+rVV10 left them after a search in PBEsol, and corrected for its size", "program": "VASP 6.6.1, with our DFT code for the band gap and the permittivities, and pydefect 0.10.1 for the correction"}, "notes": ["Charges from +1 to −1 were calculated, in a supercell of 48 atoms whose images lie 10.7 Å apart. There, at one mean-value k-point, away from Γ, VASP relaxed seven defect structures with PBEsol, and then, with r²SCAN+rVV10, the best at each charge that the defect held. A relaxation stops, often at its first step in the second functional, once it is predicted to gain under 4 meV more in the first or 8 meV in the second, and that gain is counted. One that runs out of steps may have up to 50 meV left. The size correction (after Kumagai and Oba) uses a static permittivity of 12 to 22 by axis.", "Each charge's spin was chosen at a k-point that splits degenerate levels, and in PBEsol unless another came close there, so a higher one may be the true one. Only its likeliest places were calculated, so a lower one may have been missed. Only the nearest neighbours are listed, so longer bonds may be left out.", "In such a compound of Tl, HSE06's gap may be too wide as well as too narrow, and the levels' depths err with it.", "The remaining notes are on the crystal's structure and ground state.", "The gap in r²SCAN+rVV10 is typically 20 to 30% too narrow, by our tests.", "With spin–orbit coupling a gap in r²SCAN+rVV10 is usually too narrow, so it needn't be nearer the real one than the gap without."], "caution": "Some of these results are doubtful; see the notes after them.", "structure": {"cell": {"a": 6.549, "b": 6.681, "c": 8.328, "alpha": 68.2, "beta": 90.86, "gamma": 68.52}, "sites": [["Tl", "2i", 0.0592, 0.1115, 0.1713], ["Tl", "2i", 0.3112, 0.2574, 0.6098], ["Si", "2i", 0.4538, 0.4318, 0.1789], ["S", "2i", 0.1277, 0.5076, 0.2269], ["S", "2i", 0.2996, 0.7474, 0.5977], ["S", "2i", 0.479, 0.7511, 0.9962]], "relaxed_in": "r²SCAN+rVV10", "starting_structure": "a calculated one from the Materials Project"}, "values": {"host_band_gap_eV": 2.64, "stable_charges": null, "transition_levels": [{"charges": "+1/0", "above_valence_band_eV": null, "below_conduction_band_eV": null}, {"charges": "0/-1", "above_valence_band_eV": null, "below_conduction_band_eV": null}]}, "ground_state": {"method": "r²SCAN+rVV10", "program": "our DFT code", "energy_above_hull_meV_per_atom": 0, "magnetic_order": "none"}, "notes_on_the_results": {"notes": ["VASP then ran HSE06 on three of the defect's structures and on the perfect cell, with the atoms held. Those are the states that were stable in r²SCAN or might become so, and the hybrid hasn't tested any other charge. The valence-band top is the perfect cell's highest level, moved by r²SCAN's step from its k-point to the true top, and the gap of 2.6 eV is HSE06's by our DFT code. These values leave out spin–orbit coupling, which narrows the ground state's gap by 0.13 eV.", "The study in r²SCAN has these doubts. A separate search, for the crystal's doping limits, found this defect lower, with a formation energy at the valence-band top of −0.66 eV at a charge of +3. So which charges are stable isn't settled, nor is any level or energy that this undercuts. The hybrid ran only on its structures, so a level beside a charge of +3 isn't settled here either.", "A carrier is widely spread in the hybrid. In so small a cell its exchange with itself and the size correction then make its level too deep, so that isn't settled.", "As the Fermi level rises through the gap, the defect's charge seems to go from +1 to 0, then −1. (+1/0) isn't settled, and came out 2.40 eV above the valence-band top and 0.24 eV below the conduction-band bottom. (0/−1) isn't settled, and came out 2.61 eV above the valence-band top and 0.03 eV below the conduction-band bottom.", "Counting from the valence-band top, the study from r²SCAN+rVV10's energies, in the same gap, has (+1/0) at 2.50 eV.", "At a charge of +1, it has 5 S at 2.86 to 3.46 Å and 2 Tl at 3.06 to 3.13 Å, and one Tl atom has moved 1.1 Å away from it. At a charge of 0, with one unpaired electron and 54% of the atoms' spin on three Tl, it has 4 S at 2.87 to 3.28 Å and 2 Tl at 3.02 to 3.10 Å, and one Tl atom has moved 1.4 Å away from it. At a charge of −1, it has 4 S at 2.92 to 3.36 Å, 4 Tl at 3.04 to 3.39 Å and 2 Si at 3.24 Å, and 2 Tl atoms have moved 0.8 to 0.9 Å away from it.", "At a charge of 0 and −1 a carrier has a wide orbital, which in so small a cell gains up to 0.11 eV too much by exchange with itself, so it may be bound that much less.", "At a charge of −1 at least one starting structure didn't settle, or rearranged the whole cell, and is left out.", "The remaining notes are on the crystal's structure and ground state.", "Learned potentials relaxed some other structures of this formula and put them higher, and DFT didn't calculate them, so one may still be lower."], "on_the_method": {"known_error": "This sort of defect wasn't checked systematically, but donors' levels deeper than 0.1 eV were 0.3 eV from measured ones on average, and anion vacancies' 0.5 eV."}}, "run_times": {"this_property": ["Our DFT code, r²SCAN single point (12 atoms, 36 k-points): 9 s on 4 vCPUs (AMD EPYC).", "Our DFT code, r²SCAN single point (12 atoms, 120 k-points): 8 s on 16 vCPUs (AMD EPYC).", "Our DFT code, r²SCAN single point with band energies, 2 runs (12 atoms, 36 k-points): 6 s (bands at 53 k-points) and 10 s (bands at 102 k-points) on 16 vCPUs (AMD EPYC).", "Our DFT code, r²SCAN single point with band energies, 2 runs (12 atoms, 36 k-points): 12 s (bands at 15 k-points) and 16 s (bands at 30 k-points) on 4 vCPUs (AMD EPYC).", "Our DFT code, HSE06 single point with band energies (12 atoms, 36 k-points, bands at 4 k-points): 2.4 min on 16 vCPUs (AMD EPYC).", "Our DFT code, r²SCAN single point with band energies (12 atoms, 60 k-points, bands at 4 k-points): 11 s on 4 vCPUs (AMD EPYC).", "Our DFT code, r²SCAN DFPT Γ-point phonons, permittivity and Born charges with their ground state (12 atoms, 48 k-points, further k-points of its own for the field's response): 44 s on 16 vCPUs (AMD EPYC).", "Our DFT code, r²SCAN DFPT Γ-point phonons with their ground state (12 atoms, 210 k-points): 83 s on 16 vCPUs (AMD EPYC).", "pydefect, finite-size charge corrections, 9 runs: 2 to 3 s each on 4 vCPUs (AMD EPYC), summing to 23 s.", "Its runs, timed or not, include those on the perfect crystal, and the semilocal search for the defect's structures."]}}